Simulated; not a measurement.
{"formula": "TiRhAs", "space_group": "F-43m", "property": "Seebeck coefficient against doping and temperature", "of": {"carriers": "holes"}, "method": {"name": "Boltzmann equation at a constant relaxation time, on HSE06's bands with spin–orbit coupling", "program": "The DFT code and BoltzTraP2 26.3.1", "known_error": "In our tests on 16 doped crystals with gaps under 1 eV in r²SCAN, it missed 66 measured coefficients by 20 μV/K in the median, and nine in ten by under 70. Our tests had bands that were fitted to HSE06's levels at fewer k-points."}, "notes": ["Each mass is that of one parabolic band with as many holes and the same conductivity or Seebeck coefficient.", "While one sign of carrier conducts, the coefficient depends on how the relaxation time changes with energy, and not on its length. The second set of values has scattering in proportion to the density of states, which in doped crystals missed measurements by more, nearly always falling short, and sometimes had the wrong sign.", "Doping only moves the Fermi level in the static crystal's bands, which is crude at 10²¹ per cm³. Phonon drag and polarons are left out, and whether the crystal can be so doped or so heated isn't calculated."], "caution": "Some of these results are doubtful; see the notes after them.", "values": {"net_doping_per_cm3": [1e+18, 1e+19, 1e+20, 1e+21], "seebeck_coefficient_microvolt_per_K": {"300 K": [560, 364, 186, 68], "600 K": [675, 477, 285, 124], "900 K": [741, 543, 348, 172]}, "seebeck_coefficient_with_scattering_by_density_of_states_microvolt_per_K": {"300 K": [489, 294, 124, 39], "600 K": [599, 401, 214, 73], "900 K": [662, 464, 271, 104]}, "conductivity_over_relaxation_time_1e18_per_ohm_m_s": {"300 K": [0.034, 0.34, 3.3, 31], "600 K": [0.032, 0.32, 3.2, 31], "900 K": [0.031, 0.31, 3.1, 30]}, "undoped_seebeck_coefficient_microvolt_per_K": {"900 K": 395}, "undoped_seebeck_coefficient_with_scattering_by_density_of_states_microvolt_per_K": {"900 K": 603}, "undoped_conductivity_over_relaxation_time_1e18_per_ohm_m_s": {"900 K": 0.00094}, "undoped_carriers_of_each_sign_per_cm3": {"900 K": 2.1e+16}, "fermi_level_below_the_valence_band_top_eV": {"300 K": [-0.1, -0.04, 0.04, 0.18], "600 K": [-0.26, -0.14, -0.02, 0.17], "900 K": [-0.45, -0.27, -0.09, 0.14]}, "conductivity_mass_in_electron_masses": {"300 K": [0.82, 0.83, 0.85, 0.9], "600 K": [0.88, 0.88, 0.88, 0.92], "900 K": [0.91, 0.91, 0.92, 0.95]}, "seebeck_mass_in_electron_masses": {"300 K": [1.7, 1.7, 1.8, 2.3], "600 K": [2.0, 2.0, 2.1, 2.3], "900 K": [2.3, 2.3, 2.3, 2.5]}, "highest_power_factor_over_relaxation_time_1e10_W_per_m_K2_s": {"300 K": 15, "600 K": 47, "900 K": 88}, "doping_at_that_power_factor_per_cm3": {"300 K": 7e+20, "600 K": 1e+21, "900 K": 1e+21}, "seebeck_coefficient_at_that_power_factor_microvolt_per_K": {"300 K": 85, "600 K": 124, "900 K": 172}, "with_a_coefficient_of_at_least_100_microvolt_per_K": {"highest_power_factor_over_relaxation_time_1e10_W_per_m_K2_s": {"300 K": 15}, "doping_at_that_power_factor_per_cm3": {"300 K": 4e+20}, "seebeck_coefficient_at_that_power_factor_microvolt_per_K": {"300 K": 102}}, "gap_of_these_bands_eV": 1.59}, "structure": {"cell": {"a": 5.856}, "sites": [["Ti", "4a", 0, 0, 0], ["Rh", "4c", 0.25, 0.25, 0.25], ["As", "4b", 0.5, 0.5, 0.5]], "relaxed_in": "r²SCAN", "starting_structure": "a calculated one from the Open Quantum Materials Database"}, "ground_state": {"method": "r²SCAN", "program": "dft", "energy_above_hull_meV_per_atom": 0, "magnetic_order": "none"}, "notes_on_the_results": {"notes": ["HSE06's levels were calculated at every k-point. A rough fit to them, from r²SCAN's bands, served only to choose the first of those k-points.", "The bands have a gap of 1.59 eV, against a gap of 1.00 eV in r²SCAN with spin–orbit coupling.", "Within 0.3 eV of their top, the valence bands have maxima at Γ (one valley, shared by 2 bands) and at Γ (one valley, 0.12 eV lower).", "The sums count the calculated bands' states within 1.2 eV of the band edges, with BoltzTraP2's limit on the Fermi function's argument (fd._FD_XMAX) set to 60. For the second set, our script finds the mean squared velocity at each energy in bins of 0.005 meV, on up to eight randomly shifted k-meshes.", "BoltzTraP2 interpolated the bands from 186 k-points that symmetry leaves distinct, and misses further points near the edges by about 1 meV. As a check, the sums were repeated with those further points in the interpolation, with other random shifts. That changes the given tables of Seebeck coefficients and conductivities by 1% or less, with a coefficient's size taken as at least 86 μV/K and at most 500.", "The undoped values hang on the gap, and the coefficient above all on the assumption that electrons and holes have the same relaxation time. At 900 K they hold only for a perfect crystal, since a real one's defects can outnumber so few carriers. At 300 and 600 K so few carriers cross the gap that they aren't given.", "The highest power factor is sought among the dopings of 10¹⁷ to 10²¹ per cm³ that give the coefficient the carriers' own sign, and leave the Fermi level within 0.5 eV of the gap. At 600 and 900 K it is still rising at one of those limits. At 300 K its coefficient is under 100 μV/K in size, so the carriers' own conduction of heat would leave a poor thermoelectric.", "The remaining notes are on the crystal's structure and ground state.", "At its size, the gap in r²SCAN is typically 20 to 40% too narrow, by our tests, and can be under half the real one."]}, "run_times": {"this_property": ["r²SCAN+SOC single point with band energies, 6 runs (3 atoms, 6×6×6 k-mesh): from 9 s (bands at 35 k-points) to 28 s (bands at 93 k-points) on 4 vCPUs (Intel Xeon), summing to 95 s.", "Gaussian-process model of a hybrid's correction to the bands, 4 runs: 1 to 2 s each on 4 vCPUs, summing to 6 s.", "HSE06+SOC single point with band energies, 3 runs (3 atoms, 5×5×5 k-mesh, light settings): from 20 s (bands at 28 k-points) to 25 s (bands at 20 k-points) on 16 vCPUs (AMD EPYC), summing to 67 s.", "HSE06+SOC single point with band energies, 2 runs (3 atoms, 5×5×5 k-mesh, light settings): 59 s (bands at 4 k-points) and 7.3 min (bands at 269 k-points) on 16 vCPUs (Intel Xeon).", "BoltzTraP2, band interpolation and Boltzmann transport, 2 runs (3 atoms, 14 bands): 44 s (186 irreducible k-points) and 44 s (226 irreducible k-points) on 4 vCPUs (AMD EPYC).", "BoltzTraP2, band interpolation and search for valleys (3 atoms, 14 bands, 186 irreducible k-points): 9 s on 4 vCPUs (AMD EPYC).", "Together these used 2.7 vCPU-hours."]}}